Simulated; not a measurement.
{"material": "amorphous C₄₆H₃₂Si₂₂ at 2.333 g/cm³", "family": "covalent amorphous films", "design": {"base": "C", "second": "Si", "second_percent": 22, "third": "H", "third_percent": 32, "fourth": null, "fourth_percent": 0, "packing": 97}, "nominal_atomic_percent": {"C": 46.0, "H": 32.0, "Si": 22.0}, "method": "One cell of this glass, which learned potentials quenched from the melt and DFT then relaxed. One cell's values scatter about the glass's. Springs hindered gas molecules from forming while it was hot, and where there is Si they also hinder any O from bonding to C or H. The density is an input. So fast a quench leaves far more dangling bonds than a real film has, and the composition may really crystallise or unmix. VASP then calculated the cells in r²SCAN+rVV10 at one k-point, without spin. A learned potential proposes how the ions follow a strain or a field, and directions in which it slides are pinned. That can leave one cell's modulus a fifth too high. The moduli are Voigt's averages, an upper bound. Neighbours are counted within 0.4 Å of the sum of their covalent radii but not across four-membered rings, and their means are over the atoms other than hydrogen. The mean bond length averages each kind of bond's median, and leaves out bonds to hydrogen. The formation energy is from the elements' crystals and molecules, with no correction. The electrons' responses are plain r²SCAN's. The spectrum is of independent electrons on a finer mesh, with the empty bands raised by HSE06's shift. The index is at 633 nm, from ε∞ in a finite field, with that spectrum's dispersion.", "check_against_measurements": {"summary": "Against measurements on deposited films, at their measured densities, this method's mean error, and its root-mean-square error in a change, were: Young's modulus 15% high and 31% (9 cases, and 4 with no value); index 31% high and 76% (10 cases, and 7 with no value); dielectric constant κ 4% low and 23% (13 cases, and 1 with no value). Over amorphous materials of all sorts, they were 1% high and 2% for 50 bond lengths, and 1% high and 13% for 53 coordination numbers. The index did no better than predicting no change. No formation energy or thermal conductivity was compared.", "properties": {"Young's modulus": {"bar": "missed, with an error in a change of 31%, against a bar of 22% and 143% for predicting no change", "least_change_taken_as_resolved": "37%"}, "dielectric constant κ": {"bar": "missed, with an error in a change of 23%, against a bar of 15% and 40% for predicting no change", "least_change_taken_as_resolved": "27%"}, "mean bond length": {"bar": "missed, with an error in a change of 2.7% among films, against a bar of 2% and 22% for predicting no change", "least_change_taken_as_resolved": "4%"}, "mean coordination number": {"bar": "missed, with an error in a change of 13% (15% among films), against a bar of 10% and 69% for predicting no change", "least_change_taken_as_resolved": "17%"}}, "failed": {"refractive index": "an error in a change of 76%, against a bar of 3.5% and 18% for predicting no change"}}, "atoms_in_the_cell": {"C": 60, "H": 42, "Si": 29}, "density_g_per_cm3": 2.333, "youngs_modulus_gpa": 185.658, "mean_coordination": 3.933, "mean_bond_length_angstrom": 1.799, "formation_energy_ev_per_atom": 0.113, "pressure_gpa": 2.04, "static_dielectric_constant": 6.783, "refractive_index": 2.313, "bulk_modulus_gpa": 110.106, "shear_modulus_gpa": 76.153, "electronic_dielectric_constant": 5.117, "hse06_gap_between_levels_at_gamma_ev": 1.649, "failures": [], "structure_from_the_learned_potential": {"cubic_cell_side_angstrom": 10.394, "positions_angstrom": {"C": [[2.318, 4.082, 5.817], [7.176, 2.071, 3.582], [1.998, 0.541, 5.404], [5.678, 7.051, 2.893], [5.284, 5.458, 6.7], [7.889, 4.389, 5.521], [8.833, 7.603, 2.002], [2.76, 9.355, 2.745], [9.871, 9.198, 4.85], [5.687, 10.245, 3.459], [8.279, 1.892, 0.607], [5.572, 2.308, 6.411], [5.42, 1.871, 1.445], [2.062, 0.467, 7.012], [7.567, 7.785, 8.072], [7.433, 7.418, 5.0], [10.151, 8.551, 7.648], [3.007, 4.833, 8.842], [0.185, 6.163, 8.58], [7.931, 5.04, 2.754], [9.337, 5.493, 7.904], [4.363, 2.051, 9.312], [1.924, 5.574, 6.092], [3.073, 6.314, 3.506], [1.772, 3.602, 4.497], [1.953, 6.986, 0.783], [6.988, 9.978, 2.647], [5.443, 4.769, 10.339], [8.244, 1.553, 6.174], [1.502, 2.728, 10.14], [4.904, 9.857, 7.189], [4.411, 7.366, 8.866], [7.439, 0.528, 5.777], [7.384, 2.223, 9.787], [0.046, 7.651, 8.882], [2.37, 1.992, 7.321], [9.774, 1.136, 7.865], [5.209, 10.212, 5.83], [3.821, 0.845, 10.147], [4.873, 7.901, 1.862], [9.736, 1.564, 6.367], [5.94, 1.079, 5.531], [0.071, 1.906, 3.675], [0.489, 6.037, 5.522], [4.842, 0.556, 0.821], [4.787, 6.868, 6.12], [5.146, 4.061, 3.912], [1.467, 3.145, 6.783], [1.475, 3.864, 0.794], [0.119, 2.944, 6.041], [0.611, 2.934, 4.604], [5.059, 9.443, 4.643], [4.31, 4.903, 1.059], [1.169, 9.992, 9.905], [7.928, 6.277, 7.847], [2.92, 7.752, 8.459], [5.886, 1.296, 4.051], [8.537, 8.839, 7.469], [6.977, 1.096, 8.863], [2.308, 8.36, 5.717]], "H": [[8.029, 1.652, 4.081], [7.32, 5.753, 8.588], [9.099, 4.654, 8.567], [0.252, 5.674, 9.56], [2.197, 5.67, 3.404], [7.923, 3.007, 9.247], [9.477, 2.118, 3.284], [6.919, 9.164, 1.937], [4.666, 7.702, 9.862], [9.624, 7.81, 9.598], [8.764, 2.807, 0.96], [8.965, 8.677, 1.946], [7.343, 3.706, 7.951], [1.928, 1.104, 1.736], [1.891, 9.873, 2.359], [1.197, 3.739, 7.663], [8.625, 7.244, 0.99], [7.491, 7.961, 9.157], [0.189, 9.913, 0.004], [3.321, 1.993, 3.207], [0.533, 5.984, 4.426], [0.451, 4.221, 0.936], [3.291, 2.106, 6.753], [4.043, 3.859, 1.298], [5.685, 0.092, 0.267], [0.74, 1.762, 2.831], [2.309, 3.721, 3.576], [9.787, 7.156, 2.292], [0.55, 2.691, 9.618], [9.076, 1.185, 0.383], [5.273, 7.695, 0.876], [9.784, 2.023, 8.492], [6.356, 5.293, 0.237], [8.816, 9.87, 9.777], [7.873, 9.822, 3.267], [7.698, 4.906, 1.694], [0.978, 6.779, 1.242], [9.005, 4.852, 2.873], [2.353, 1.52, 5.111], [1.79, 3.505, 1.775], [9.88, 8.884, 3.805], [3.771, 10.338, 9.519]], "Si": [[5.402, 1.239, 8.019], [8.184, 9.08, 5.648], [7.076, 3.901, 3.915], [8.351, 0.031, 8.467], [3.018, 7.596, 2.177], [4.734, 2.395, 3.119], [2.908, 9.574, 4.542], [0.644, 10.265, 8.096], [4.534, 3.907, 5.749], [7.259, 3.049, 6.654], [1.981, 6.032, 7.907], [7.123, 5.883, 6.222], [0.457, 7.985, 5.936], [5.693, 2.908, 10.309], [2.635, 5.267, 0.28], [9.639, 4.71, 6.167], [7.132, 1.335, 1.93], [1.636, 8.17, 9.754], [4.63, 5.501, 2.855], [3.091, 6.777, 5.347], [4.72, 5.495, 8.657], [2.841, 2.944, 8.856], [5.635, 7.663, 4.657], [4.488, 9.719, 2.133], [7.55, 6.846, 3.138], [3.045, 9.21, 7.226], [5.531, 8.082, 7.578], [2.035, 1.033, 0.283], [0.179, 0.535, 4.992]]}}, "structure_relaxed_by_dft": {"cubic_cell_side_angstrom": 10.394, "positions_angstrom": {"C": [[2.305, 4.08, 5.822], [7.18, 2.062, 3.593], [2.02, 0.548, 5.413], [5.688, 7.054, 2.884], [5.297, 5.458, 6.71], [7.891, 4.377, 5.521], [8.869, 7.592, 1.994], [2.741, 9.36, 2.732], [9.884, 9.189, 4.847], [5.691, 10.235, 3.444], [8.32, 1.889, 0.631], [5.56, 2.294, 6.403], [5.443, 1.882, 1.442], [2.057, 0.474, 7.02], [7.563, 7.778, 8.077], [7.442, 7.388, 5.001], [10.149, 8.549, 7.662], [2.999, 4.865, 8.854], [0.166, 6.17, 8.609], [7.928, 5.035, 2.74], [9.335, 5.488, 7.919], [4.378, 2.112, 9.308], [1.906, 5.574, 6.095], [3.075, 6.308, 3.514], [1.772, 3.612, 4.492], [1.949, 7.001, 0.784], [6.997, 9.954, 2.653], [5.459, 4.798, 10.353], [8.239, 1.522, 6.164], [1.495, 2.757, 10.144], [4.874, 9.878, 7.17], [4.39, 7.404, 8.87], [7.425, 0.491, 5.793], [7.428, 2.207, 9.795], [0.021, 7.659, 8.906], [2.363, 1.996, 7.327], [9.743, 1.154, 7.868], [5.192, 10.197, 5.813], [3.834, 0.879, 10.119], [4.867, 7.888, 1.846], [9.73, 1.558, 6.357], [5.926, 1.06, 5.524], [0.076, 1.9, 3.659], [0.484, 6.046, 5.509], [4.845, 0.574, 0.798], [4.79, 6.873, 6.127], [5.156, 4.06, 3.926], [1.448, 3.14, 6.786], [1.449, 3.894, 0.807], [0.109, 2.936, 6.027], [0.608, 2.939, 4.584], [5.056, 9.428, 4.62], [4.315, 4.905, 1.058], [1.174, 10.011, 9.92], [7.924, 6.26, 7.856], [2.907, 7.769, 8.46], [5.886, 1.287, 4.047], [8.539, 8.828, 7.471], [6.935, 1.015, 8.944], [2.317, 8.359, 5.709]], "H": [[8.029, 1.663, 4.122], [7.308, 5.732, 8.594], [9.094, 4.637, 8.571], [0.246, 5.679, 9.592], [2.186, 5.677, 3.408], [8.035, 2.922, 9.221], [9.471, 2.092, 3.275], [6.926, 9.148, 1.926], [4.64, 7.747, 9.867], [9.594, 7.837, 9.614], [8.785, 2.82, 0.991], [8.996, 8.667, 1.89], [7.328, 3.664, 7.972], [1.965, 1.125, 1.748], [1.862, 9.876, 2.361], [1.15, 3.738, 7.663], [8.67, 7.177, 0.996], [7.46, 7.965, 9.164], [0.18, 9.943, 0.0], [3.315, 2.002, 3.188], [0.518, 6.01, 4.406], [0.418, 4.25, 0.939], [3.29, 2.111, 6.761], [4.036, 3.856, 1.294], [5.693, 0.12, 0.244], [0.741, 1.746, 2.808], [2.321, 3.715, 3.572], [9.818, 7.154, 2.325], [0.548, 2.726, 9.603], [9.144, 1.21, 0.396], [5.26, 7.658, 0.86], [9.749, 2.037, 8.508], [6.357, 5.359, 0.246], [8.876, 9.846, 9.763], [7.883, 9.79, 3.276], [7.671, 4.916, 1.679], [0.962, 6.795, 1.225], [9.006, 4.833, 2.844], [2.371, 1.532, 5.127], [1.75, 3.528, 1.795], [9.898, 8.854, 3.806], [3.79, 10.372, 9.478]], "Si": [[5.42, 1.249, 8.037], [8.192, 9.056, 5.645], [7.084, 3.889, 3.914], [8.334, 0.029, 8.487], [3.011, 7.592, 2.184], [4.742, 2.399, 3.115], [2.911, 9.578, 4.531], [0.625, 10.29, 8.108], [4.539, 3.897, 5.759], [7.257, 3.027, 6.659], [1.957, 6.046, 7.916], [7.121, 5.869, 6.228], [0.465, 7.985, 5.94], [5.744, 2.92, 10.306], [2.632, 5.284, 0.286], [9.639, 4.71, 6.166], [7.157, 1.319, 1.937], [1.624, 8.189, 9.769], [4.636, 5.495, 2.858], [3.09, 6.766, 5.356], [4.716, 5.523, 8.667], [2.844, 2.987, 8.861], [5.645, 7.656, 4.654], [4.489, 9.735, 2.108], [7.562, 6.847, 3.13], [3.033, 9.217, 7.219], [5.528, 8.086, 7.569], [2.041, 1.064, 0.285], [0.194, 0.525, 4.991]]}}, "run_times": ["melt and quenches on learned NEPs in LAMMPS, and an anneal on PET-MAD-S 1.6, 6 runs (126 to 132 atoms): 5,736 to 6,002 s each on 4 vCPUs (AMD EPYC).", "r²SCAN+rVV10 relaxation in VASP, 6 runs (126 to 132 atoms): 414 to 825 s each on 16 vCPUs (AMD EPYC, Intel Xeon).", "r²SCAN response to a field in VASP, 4 runs (130 to 132 atoms): 540 to 1,269 s each on 16 vCPUs (AMD EPYC, Intel Xeon).", "r²SCAN+rVV10 force constants in VASP, 3 runs (130 to 131 atoms): 411 to 687 s each on 16 vCPUs (AMD EPYC, Intel Xeon).", "r²SCAN+rVV10 elastic constants in VASP, 6 runs (126 to 132 atoms): 558 to 804 s each on 16 vCPUs (AMD EPYC, Intel Xeon).", "HSE06 levels in VASP, 4 runs (130 to 132 atoms): 72 to 102 s each on 16 vCPUs (AMD EPYC, Intel Xeon).", "r²SCAN optical spectrum in VASP, 4 runs (130 to 132 atoms): 237 to 371 s each on 16 vCPUs (AMD EPYC, Intel Xeon).", "r²SCAN+rVV10 force constants in VASP, with no result: 344 s on 16 vCPUs (Intel Xeon)."]}